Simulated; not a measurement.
{"formula": "BaMg2S3", "space_group": "Immm", "property": "lattice thermal conductivity", "of": {"temperature_K": 600}, "method": {"name": "the phonons' Boltzmann equation with three-phonon, four-phonon and isotope scattering, and wave-like tunnelling between branches, on forces from r²SCAN", "program": "The DFT code, phono3py 4.13 and FourPhonon 1.3, with our own scripts for the force constants", "known_error": "In our test of r²SCAN near 300 K on 7 crystals with such strongly damped phonons, it was typically a factor of 1.4 from the measured value, and mostly too low."}, "notes": ["The crystal is taken as perfectly ordered, and any mixing of its elements on one kind of site, as in a solid solution, would usually lower the conductivity, and greatly if their masses differ widely.", "The conductivity is a mean over directions, for the perfect lattice as it is at 0 K, whether or not that survives to this temperature.", "The force constants were fitted to the forces in 156 randomly displaced supercells, with Born charges found by perturbation theory with r²SCAN.", "The strongest bonds set the cubic forces' share, which says little of a loosely held atom.", "The carriers' medians are weighted by the heat that each mode carries, and that of the free path needn't be the product of the other two. These medians follow whichever modes still carry the heat, so more scattering can raise them.", "Branches are counted from the lowest at each wavevector.", "The phonons' mesh has 1,950 wavevectors, and a listed mode's share of the heat is that of all its equivalent wavevectors together. The modes nearest Γ also stand for the longer waves that the mesh misses, so their shares, and those of the lowest frequencies, depend on the mesh. The four-phonon rates are sampled at random, so the lifetime and share of a mode that is scattered mostly that way can be far off.", "Tunnelling between branches is in the conductivity, and is left out of the shares of the heat and of the medians.", "An element's sites are numbered in the order in which the structure lists them.", "Wavevectors q are in the reciprocal axes of the conventional cell.", "The remaining notes are on the crystal's structure and ground state.", "The gap in r²SCAN is typically 20 to 30% too narrow, by our tests."], "caution": "Some of these results are doubtful; see the notes after them.", "structure": {"cell": {"a": 4.102, "b": 5.214, "c": 12.988}, "sites": [["Ba", "2a", 0, 0, 0], ["Mg", "4i", 0, 0, 0.3098], ["S", "2c", 0.5, 0.5, 0], ["S", "4j", 0.5, 0, 0.1996]], "relaxed_in": "r²SCAN", "starting_structure": "a calculated one from the Alexandria database"}, "values": {"conductivity_W_per_m_K": 1.8, "conductivity_by_axis_W_per_m_K": {"a": 1.6, "b": 2.2, "c": 1.5}, "isotopically_pure_conductivity_W_per_m_K": 1.8, "conductivity_in_100_nm_grains_W_per_m_K": 1.4, "conductivity_by_axis_within_one_100_nm_grain_W_per_m_K": {"a": 1.4, "b": 1.8, "c": 1.1}, "frequency_below_which_heat_is_carried_in_100_nm_grains_cm-1": {"50%": 124, "90%": 276}, "percent_of_heat_by_the_lowest_three_branches_in_100_nm_grains": 42, "lattice_thermal_diffusivity_mm2_per_s": 1.0, "isochoric_heat_capacity_MJ_per_m3_K": 1.75, "heat_carriers": {"median_free_path_nm": 3.2, "median_speed_km_per_s": 2.7, "median_lifetime_ps": 1.6, "percent_of_heat_capacity_that_carries_half_the_heat": 2.5}, "frequency_below_which_heat_is_carried_cm-1": {"50%": 67, "90%": 252}, "percent_of_heat_by_frequency_cm-1": {"0 to 50": 43, "50 to 100": 13, "100 to 150": 12, "150 to 200": 13, "200 to 250": 8, "250 to 300": 4, "300 to 350": 4, "over 350": 2}, "percent_of_heat_by_branch": {"1": 12, "2": 25, "3": 19, "4": 3, "5": 4, "6": 5, "7 to 18": 33}, "modes_that_carry_the_most_heat": [{"branch": 2, "at": "q = (0, 1/13, 0)", "equivalent_wavevectors": 2, "frequency_cm-1": 17, "speed_km_per_s": 3.3, "lifetime_ps": 170, "percent_of_heat": 7.0}, {"branch": 2, "at": "q = (0, 0, 1/5)", "equivalent_wavevectors": 2, "frequency_cm-1": 18, "speed_km_per_s": 3.3, "lifetime_ps": 150, "percent_of_heat": 6.2}, {"branch": 3, "at": "q = (1/15, 0, 0)", "equivalent_wavevectors": 2, "frequency_cm-1": 27, "speed_km_per_s": 4.9, "lifetime_ps": 32, "percent_of_heat": 3.2}, {"branch": 3, "at": "q = (0, 1/13, 1/5)", "equivalent_wavevectors": 4, "frequency_cm-1": 40, "speed_km_per_s": 5.0, "lifetime_ps": 14, "percent_of_heat": 2.4}, {"branch": 3, "at": "q = (0, 0, 1/5)", "equivalent_wavevectors": 2, "frequency_cm-1": 30, "speed_km_per_s": 5.6, "lifetime_ps": 17, "percent_of_heat": 2.1}, {"branch": 1, "at": "q = (1/15, 0, 1/5)", "equivalent_wavevectors": 4, "frequency_cm-1": 22, "speed_km_per_s": 2.9, "lifetime_ps": 29, "percent_of_heat": 1.6}, {"branch": 3, "at": "q = (1/15, 0, 1/5)", "equivalent_wavevectors": 4, "frequency_cm-1": 38, "speed_km_per_s": 4.8, "lifetime_ps": 7.3, "percent_of_heat": 1.1}, {"branch": 1, "at": "q = (1/15, 1/13, 1/5)", "equivalent_wavevectors": 8, "frequency_cm-1": 27, "speed_km_per_s": 2.8, "lifetime_ps": 11, "percent_of_heat": 1.0}], "heat_capacity_weighted_anharmonic_linewidth_percent_of_frequency": 6.5, "cubic_forces_at_classical_thermal_displacements_percent_of_harmonic": 27, "four_phonon_percent_of_heat_carrying_phonons_scattering": 18, "tunnelling_percent_of_conductivity": 18}, "ground_state": {"method": "r²SCAN", "program": "dft", "energy_above_hull_meV_per_atom": 23, "magnetic_order": "none"}, "notes_on_the_results": {"notes": ["The conductivity would be 20% higher without four-phonon scattering, and unchanged in the relaxation-time approximation.", "Our own correction for the longest sound waves, which phono3py's mesh samples poorly, gives 10% of the conductivity.", "The grains' walls are taken to scatter every phonon. The conductivity in grains includes 0.32 W/(m K) of tunnelling, which was calculated again with the walls' scattering added to the modes' widths. The values by axis within one grain include tunnelling.", "Tunnelling isn't calculated again for the mean values without four-phonon scattering and with one isotope of each element, but is held at 0.32 W/(m K).", "By the fitted force constants, the lowest optical mode at Γ is 75 cm⁻¹, moving the atoms mostly along a, with 44% of its kinetic energy on S (36% on S2), 32% on Ba and 24% on Mg; and the lowest mode of the waves that double the cell, at the zone-boundary point q = (0, 0, 1), is 45 cm⁻¹, moving the atoms mostly along a, with 77% of its kinetic energy on Ba and 22% on S (22% on S1). A mode can be low because its atoms are heavy, so these shares needn't show which atom is held most loosely.", "At 600 K its phonons are strongly damped. Heat then also shifts their frequencies, which is left out, and can change the value by a third or more.", "A separate calculation of its harmonic spectrum, by frozen waves, found no imaginary mode at its own wavevectors."]}, "run_times": {"this_property": ["Drawing of randomly displaced supercells: 1 s on 4 vCPUs (AMD EPYC).", "r²SCAN single point, 150 runs: from 10 s (18 atoms, 16 k-points) to 31 s (30 atoms, 12 k-points) on 4 vCPUs (AMD EPYC), summing to 45 min.", "r²SCAN single point, 10 runs: from 9 s (18 atoms, 48 k-points) to 18 s (30 atoms, 36 k-points) on 16 vCPUs (AMD EPYC), summing to 1.9 min.", "r²SCAN DFPT permittivity and Born charges with their ground state (6 atoms, 135 k-points, further k-points of its own for the field's response): 10 s on 16 vCPUs (AMD EPYC).", "phono3py and FourPhonon, phonon Boltzmann transport with three-phonon scattering and randomly sampled four-phonon processes, after a fit of force constants to given forces (6 atoms, 1,950 three-phonon q-points): 3.6 min on 16 vCPUs (AMD EPYC).", "Together these used 4.5 vCPU-hours."]}}